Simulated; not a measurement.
{"material": "amorphous InGaZnO₄", "defect": "Tl in place of In", "method": "These results are calculated by density functional theory, in the hybrid HSE06 unless a key names another functional. The film is modelled by 6 periodic cells, with no surface, which were chosen from 8 for a low energy and a wide gap. First the learned potential PET-MAD-S 1.6 quenched them from the melt at about 60 K/ps, with springs to keep hot anions from pairing. r²SCAN then aged each by keeping whichever of over 100 local disturbances lowered it, and r²SCAN+rVV10 relaxed it to zero stress. Plain r²SCAN then relaxed its atoms once more. Each site is a random In atom of a cell. The film only relaxes about the defect, and isn't melted or annealed with it, so an impurity that was there during growth may be bonded otherwise. Our plane-wave PAW DFT code relaxed each charge at fixed volume and spin, first in r²SCAN (500 eV) from distorted starts and from the neighbouring charges' structures, and then in HSE06 (450 eV) from the best of those, at the k-point (¼, ¼, ¼), with Γ too for the band edges. Spin–orbit coupling and zero-point motion are left out. Charged cells have Kumagai and Oba's correction, and vertical levels that of Gake et al., both in our own code, with the film's dielectric constants from perturbation theory in r²SCAN, at Γ in one to three of its cells.", "known_error": "In our tests, mostly on vacancies, H and main-group guests in oxides and nitrides, a site's thermodynamic level in HSE06 moved by 0.05 eV in VASP at the same structures (root mean square), by 0.2 in a cell four times as large, and by 0.2 with 60% more starts, which moved a mean of six sites by 0.1. Most hardly moved, and a few by 1 eV or more. Those starts moved HSE06's vertical levels by 0.4 eV, and formation energies in both HSE06 and r²SCAN by 0.2, apart from two sites in Si₃N₄. Where we compared them, HSE06's gaps of such cells lay from about 1.5 eV under measured ones (SiO₂ and AlN) to about 1 over (Nb₂O₅), so whether a level near an edge is in a real film's gap isn't settled.", "check_against_measurements": "In HSE06, eleven vertical levels in amorphous oxides were 0.9 eV from measured absorption, photoemission and detrapping energies (root mean square), which misses our bar of 0.6, though an absorption also has the attraction that these leave out. The error in a change was 1.2 eV, against 2.1 for predicting none. HSE06's thermodynamic levels in two silicate glasses failed against redox potentials in melts: under 80% of pairs were in order, and changes were worse than predicting none. A melt compensates each charge and these cells don't, and the errors follow the defect's charge, by about 1 eV for each unit.", "definitions": "A level is the Fermi level at which two relaxed charges are equal in energy, whatever barrier lies between them. A vertical level keeps the atoms of its first charge, and has no attraction between electron and hole. Each method's edges are its own highest filled and lowest empty levels of the same cell with nothing added. They can be tail states, and they and the film's own traps can lie on the miscoordinated atoms that a fast quench leaves. U is the level at which a charge gains an electron less that at which it loses one. It is given only at sites where every carrier is on or beside the defect, and the spin on the Tl changes in both steps with no bond between anions made or broken, so its mean needn't be the difference of the mean levels. A carrier counts as spread if under about half of it lies in a sphere of 15 atoms' volume. So small a cell can't hold a shallow, hydrogen-like state. A state with no unpaired electron is spin-restricted. Each method has its own state of each charge, which is the lowest that it found, except that one with a spread carrier has to be 0.7 eV lower to count, and one with a carrier trapped elsewhere 0.5 eV. Charges that weren't tried can be lower, as the film itself can trap further carriers. A bond is any contact within 0.45 Å of the covalent radii's sum that no third atom bridges at over 80°. Formation energies have the Fermi level at the method's own valence edge, and exchange atoms with hcp Tl and tetragonal In. They leave out what the glass itself gained, where undoing the defect shows a gain. If the Tl held all the change, its formal valence would be the charge plus 3.", "charges_tried": ["+1", "0", "−1", "−2"], "sites": 6, "levels": [{"charges": "+1/0", "above_valence_edge_in_hse06_ev": {"mean": 0.44, "standard_deviation": 0.19, "sites": 6}, "below_conduction_edge_in_hse06_ev": {"mean": 2.25, "standard_deviation": 0.16, "sites": 6}, "above_valence_edge_by_site_in_hse06_ev": [0.21, 0.34, 0.53, 0.58, 0.28, 0.68], "above_valence_edge_where_all_carriers_are_on_or_beside_the_defect_in_hse06_ev": {"mean": 0.39, "standard_deviation": 0.25, "sites": 3}, "above_valence_edge_in_r2scan_ev": {"mean": -0.07, "standard_deviation": 0.07, "sites": 6}, "notes_on_hse06": ["At 3 of the 6 sites the spin changes on the atoms beside the Tl, and hardly on the Tl itself.", "At 3 of the 6 sites a carrier lies mainly on the film's atoms beyond the defect's first neighbours at charge +1, in a trap that the film has anyway or that the defect made."]}, {"charges": "0/−1", "above_valence_edge_in_hse06_ev": {"mean": 3.07, "standard_deviation": 0.28, "sites": 6}, "below_conduction_edge_in_hse06_ev": {"mean": -0.37, "standard_deviation": 0.27, "sites": 6}, "above_valence_edge_by_site_in_hse06_ev": [3.35, 2.78, 3.28, 3.28, 3.02, 2.69], "above_valence_edge_in_r2scan_ev": {"mean": 2.0, "standard_deviation": 0.33, "sites": 6}, "notes_on_hse06": ["At 5 of the 6 sites it lies above the conduction edge, so charge −1 is at best metastable."]}, {"charges": "−1/−2", "above_valence_edge_in_hse06_ev": {"mean": 2.55, "standard_deviation": 0.47, "sites": 6}, "below_conduction_edge_in_hse06_ev": {"mean": 0.14, "standard_deviation": 0.46, "sites": 6}, "above_valence_edge_by_site_in_hse06_ev": [2.95, 2.21, 2.95, 2.91, 2.44, 1.82], "above_valence_edge_in_r2scan_ev": {"mean": 1.67, "standard_deviation": 0.47, "sites": 6}, "notes_on_hse06": ["At 3 of the 6 sites it lies above the conduction edge, so charge −2 is at best metastable.", "At 1 of the 6 sites neither charge is the lowest anywhere in the gap."]}, {"charges": "0/−2", "above_valence_edge_in_hse06_ev": {"mean": 2.81, "standard_deviation": 0.38, "sites": 6}, "below_conduction_edge_in_hse06_ev": {"mean": -0.12, "standard_deviation": 0.36, "sites": 6}, "above_valence_edge_by_site_in_hse06_ev": [3.15, 2.49, 3.11, 3.1, 2.73, 2.26], "above_valence_edge_in_r2scan_ev": {"mean": 1.84, "standard_deviation": 0.4, "sites": 6}, "notes_on_hse06": ["At 4 of the 6 sites it lies above the conduction edge, so charge −2 is at best metastable."]}], "vertical_levels": [{"from_charge": "+1", "to_charge": "0", "above_valence_edge_in_hse06_ev": {"mean": 1.87, "standard_deviation": 0.46, "sites": 3}, "below_conduction_edge_in_hse06_ev": {"mean": 0.81, "standard_deviation": 0.44, "sites": 3}, "above_valence_edge_by_site_in_hse06_ev": [1.49, null, null, null, 1.73, 2.38], "notes_on_hse06": ["At 3 of the 6 sites there is no value, as a carrier lay away from the defect, the orbital nearest the gap wasn't the defect's, the changed state wasn't found on it, or a calculation failed. The mean leaves such sites out."]}, {"from_charge": "−1", "to_charge": "0", "above_valence_edge_in_hse06_ev": {"mean": 1.75, "standard_deviation": 0.63, "sites": 6}, "below_conduction_edge_in_hse06_ev": {"mean": 0.94, "standard_deviation": 0.61, "sites": 6}, "above_valence_edge_by_site_in_hse06_ev": [2.23, 1.34, 2.38, 2.28, 1.41, 0.84]}, {"from_charge": "−1", "to_charge": "−2", "above_valence_edge_in_hse06_ev": {"mean": 3.24, "standard_deviation": 0.33, "sites": 4}, "below_conduction_edge_in_hse06_ev": {"mean": -0.58, "standard_deviation": 0.34, "sites": 4}, "above_valence_edge_by_site_in_hse06_ev": [3.68, 3.2, null, null, 3.21, 2.87], "notes_on_hse06": ["At 4 of the 6 sites it lies within the conduction band.", "At 2 of the 6 sites there is no value, as a carrier lay away from the defect, the orbital nearest the gap wasn't the defect's, the changed state wasn't found on it, or a calculation failed. The mean leaves such sites out."]}, {"from_charge": "−2", "to_charge": "−1", "above_valence_edge_in_hse06_ev": {"mean": 1.42, "standard_deviation": 0.42, "sites": 6}, "below_conduction_edge_in_hse06_ev": {"mean": 1.27, "standard_deviation": 0.42, "sites": 6}, "above_valence_edge_by_site_in_hse06_ev": [1.89, 1.2, 1.67, 1.67, 1.4, 0.72]}], "u_by_charge_in_hse06_ev": {"−1": {"mean": -0.52, "standard_deviation": 0.21, "sites": 6}}, "states_in_hse06": [{"charge": "+1", "sites_by_where_its_carriers_lie": {"on or beside the defect": 3, "some trapped elsewhere in the film": 3}, "sites_where_it_is_the_lowest_of_the_charges_tried_somewhere_in_the_gap": 6, "sites_by_unpaired_electrons": {"1": 6}, "sites_by_element_with_most_spin": {"O": 6}, "the_guests_spin_and_bonds_are_of": "the 3 of these sites with no carrier elsewhere", "spin_on_the_added_Tl_where_the_state_has_unpaired_electrons": {"mean": 0.0, "standard_deviation": 0.01, "sites": 3}, "bonds_of_the_added_Tl": {"O": {"mean_number": 5.3, "mean_length_angstrom": 2.24}}, "formation_energy_in_r2scan_ev": {"mean": 2.74, "standard_deviation": 0.14, "sites": 6}}, {"charge": "0", "sites_where_it_is_the_lowest_of_the_charges_tried_somewhere_in_the_gap": 6, "sites_by_unpaired_electrons": {"0": 6}, "bonds_of_the_added_Tl": {"O": {"mean_number": 5.2, "mean_length_angstrom": 2.22}}, "formation_energy_in_r2scan_ev": {"mean": 2.67, "standard_deviation": 0.09, "sites": 6}}, {"charge": "−1", "sites_by_where_its_carriers_lie": {"on or beside the defect": 6}, "sites_where_it_is_the_lowest_of_the_charges_tried_somewhere_in_the_gap": 0, "sites_by_unpaired_electrons": {"1": 6}, "sites_by_element_with_most_spin": {"Tl": 6}, "spin_on_the_added_Tl_where_the_state_has_unpaired_electrons": {"mean": 0.33, "standard_deviation": 0.04, "sites": 6}, "bonds_of_the_added_Tl": {"O": {"mean_number": 4.2, "mean_length_angstrom": 2.33}, "Zn": {"mean_number": 0.2, "mean_length_angstrom": 2.94}}, "formation_energy_in_r2scan_ev": {"mean": 4.67, "standard_deviation": 0.41, "sites": 6}}, {"charge": "−2", "sites_by_where_its_carriers_lie": {"on or beside the defect": 6}, "sites_where_it_is_the_lowest_of_the_charges_tried_somewhere_in_the_gap": 2, "sites_by_unpaired_electrons": {"0": 6}, "bonds_of_the_added_Tl": {"O": {"mean_number": 2.0, "mean_length_angstrom": 2.42}, "Ga": {"mean_number": 0.2, "mean_length_angstrom": 3.02}, "Zn": {"mean_number": 0.2, "mean_length_angstrom": 2.76}, "In": {"mean_number": 0.2, "mean_length_angstrom": 3.11}}, "formation_energy_in_r2scan_ev": {"mean": 6.34, "standard_deviation": 0.88, "sites": 6}}], "film": {"cells": 6, "atoms_in_a_cell": {"Ga": 15, "In": 15, "O": 60, "Zn": 15}, "atoms_of_all_its_cells_by_number_of_bonds_in_r2scan": {"Ga": {"4": 48, "5": 37, "6": 5}, "In": {"5": 43, "6": 47}, "O": {"2": 1, "3": 147, "4": 210, "5": 2}, "Zn": {"3": 1, "4": 60, "5": 28, "6": 1}}, "density_in_r2scan_rvv10_g_per_cm3": 6.09, "static_dielectric_constant_in_r2scan": 12.78, "electronic_dielectric_constant_in_r2scan": 4.14, "gap_in_hse06_ev": 2.69, "gap_in_r2scan_ev": 1.5, "cells_found_to_trap_one_hole_stably_with_nothing_added_in_hse06": "6 of 6", "level_of_that_hole_above_valence_edge_in_hse06_ev": {"mean": 0.62, "standard_deviation": 0.11, "sites": 6}, "cells_found_to_trap_one_electron_stably_with_nothing_added_in_hse06": "0 of 6"}, "run_times": ["a batch of r²SCAN relaxations in our DFT code, 132 runs (105 atoms): 16 to 1,126 s each on 16 vCPUs (AMD EPYC, Intel Xeon).", "a batch of r²SCAN single points in our DFT code, 6 runs (105 atoms): 10 to 14 s each on 16 vCPUs (AMD EPYC).", "a batch of HSE06 relaxations in our DFT code, 41 runs (105 atoms): 77 to 3,028 s each on 16 vCPUs (AMD EPYC).", "a batch of HSE06 single points in our DFT code, 12 runs (105 atoms): 35 to 570 s each on 16 vCPUs (AMD EPYC)."]}